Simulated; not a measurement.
{"formula": "CuWO4", "space_group": "P-1", "property": "relaxed structure and ground state", "method": {"name": "BLYP", "program": "dft", "in_general": "The crystal is relaxed with density functional theory in a plane-wave PAW code, using BLYP, a GGA functional, with spin. DFT starts from a learned potential's guess (PET-MAD or PET-OMat) where that lies near the starting structure, and from the starting structure too where the guess goes far. A few collinear magnetic orders are tried wherever a moment survives, and the relaxation keeps the starting symmetry unless such an order lowers it. All this is at 0 K, for perfectly ordered crystals, without zero-point energy, spin–orbit coupling, a Hubbard U or long-range dispersion forces."}, "values": {"volume_Å3_per_atom": 12.86, "density_g_per_cm3": 6.7, "formation_energy_eV_per_atom": -1.735, "band_gap_eV": 0.78, "least_direct_gap_eV": 0.78, "magnetic_order": "antiferromagnetic", "net_spin_moment_μB_per_formula_unit": 0.0, "largest_atomic_spin_moment_μB": 0.56}, "structure": {"cell": {"a": 5.062, "b": 4.98, "c": 6.385, "alpha": 85.14, "beta": 75.23, "gamma": 83.32}, "sites": [["Cu", "2i", 0.0089, 0.2535, 0.3469], ["W", "2i", 0.4763, 0.2642, 0.8382], ["O", "2i", 0.2289, 0.8979, 0.3763], ["O", "2i", 0.2663, 0.4502, 0.6783], ["O", "2i", 0.2914, 0.9702, 0.9324], ["O", "2i", 0.2944, 0.4321, 0.1275]], "relaxed_in": "BLYP", "starting_structure": "a measured one from the Crystallography Open Database", "before_relaxation": {"space_group": "P-1", "cell": {"a": 4.71, "b": 4.885, "c": 5.845, "alpha": 88.35, "beta": 82.8, "gamma": 87.49}, "sites": [["Cu", "2i", 0.0065, 0.2445, 0.3392], ["W", "2i", 0.4775, 0.2553, 0.8271], ["O", "2i", 0.2365, 0.9015, 0.3802], ["O", "2i", 0.2527, 0.4255, 0.6433], ["O", "2i", 0.2825, 0.9465, 0.909], ["O", "2i", 0.2845, 0.4271, 0.1222]]}}, "measured": ["Measured at an unlisted temperature: a = 4.710 Å, b = 4.885 Å, c = 5.845 Å, α = 88.35°, β = 82.80° and γ = 87.49° (Schofield et al., Acta Crystallographica B, 1997; COD 2101692). The relaxed volume is 15.8% larger. In the measured cell, the relaxed fractional coordinates put every atom within 0.26 Å of its measured place."], "notes_on_the_results": {"notes": ["Relaxed CuWO₄: space group P-1, 12 atoms in the primitive cell, 12.86 Å³ per atom, 6.70 g/cm³", "Neighbours: Cu has 4 O at 1.93 to 2.01 Å [CuO₄ square, angles 81 to 98°]. W has 6 O at 1.79 to 2.27 Å [WO₆ octahedron, uneven bonds, angles 72 to 102°]. O1 has 1 W at 1.90 Å and 2 Cu at 2.00 and 2.01 Å. O2 has 1 W at 1.79 Å and 1 Cu at 1.93 Å (W–O–Cu 148°). O3 has 2 W at 1.81 and 2.27 Å (104° apart). O4 has 1 Cu at 1.97 Å and 2 W at 2.04 and 2.07 Å. The shortest Cu–Cu distance is 3.05 Å, W–W 3.23 Å and Cu–W 3.49 Å.", "Formation energy: −1.735 eV per atom, from fcc Cu (space group Fm-3m), bcc W (space group Im-3m) and O₂ molecules.", "Magnetism: antiferromagnetic, with no net moment. Spins are opposed in all of the Cu–Cu pairs at 3.05 Å and in none at 3.25 Å. The spins form alternating (1 −1 2) layers, 2.4 Å apart. The moments within atomic spheres, whose radii are about 0.4 of each atom's shortest bond and so grow with it, are Cu ±0.56, O2 ±0.04, O4 ±0.06 μB.", "This is the lowest state found from 24 collinear starts. On the structure relaxed from parallel spins, rougher runs with fewer k-points give the states these energies in meV per Cu, by the share of Cu–Cu pairs that are opposed: this order (all at 3.02 Å, none at 3.25 Å, none at 4.92 Å and all at 4.98 Å), −37; all at 3.02 Å, all at 3.25 Å, all at 4.92 Å and none at 4.98 Å, −33; half at 3.02 Å, half at 3.25 Å, half at 4.92 Å and all at 4.98 Å, −33; all at 3.02 Å, none at 3.25 Å, all at 4.92 Å and all at 4.98 Å, −31; parallel, 0. With each relaxed and with the full k-points, this state lies 40 meV per Cu below parallel spins. The list leaves out further states, from −30 up.", "Band gap (BLYP): 0.78 eV, direct. That is in the zone of the magnetic cell, which is twice as large as the crystal's primitive cell and folds its bands."]}, "run_times": {"this_calculation": ["BLYP single point, 12 runs (12 atoms): from 6 s (80 k-points, light settings) to 29 s (140 k-points, spin-polarised, light settings) on 4 vCPUs, summing to 2.8 min.", "BLYP single point, 22 runs (spin-polarised): from 8 s (24 atoms, 40 k-points, light settings) to 49 s (48 atoms, 28 k-points, light settings) on 16 vCPUs, summing to 6.3 min.", "BLYP relaxation, 5 runs (spin-polarised): from 5 s (12 atoms, 120 k-points, 2 steps) to 68 s (12 atoms, 140 k-points, 10 steps) on 16 vCPUs, summing to 2.3 min.", "BLYP single point with band energies, 2 runs (24 atoms, 140 k-points, spin-polarised): 48 s (bands at 198 k-points) and 53 s (bands at 52 k-points) on 16 vCPUs.", "Together these used 2.9 vCPU-hours."]}}